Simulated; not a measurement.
{"title": "Infrared bands before and after a step. AsH₃(g) → AsH₂* + H*, at two bonded surface atoms (bare Ge and bare Ge) on otherwise H-covered Ge(110)", "sort": "dissociative adsorption", "process": "epitaxy on Ge from the vapour, or its doping, pretreatment or contamination", "equation": "AsH₃(g) → AsH₂* + H*", "surface": "H-covered Ge(110): unreconstructed. Each dangling bond bears H, except at the reacting site. The site is two bonded surface atoms (Ge and Ge), which are bare. What it costs to uncover a site isn't counted. In the equation, * marks a group on the surface.", "molecules": ["arsine"], "series": [{"series": "dissociative adsorption, as the crystal changes (reaction: AsH₃(g) → AsH₂* + H*; face: (110); cover of the other sites: H; site: two bonded surface atoms)", "what_changes": "the crystal", "here": "Ge, at two bonded surface atoms (bare Ge and bare Ge)"}, {"series": "dissociative adsorption, as the reaction changes (crystal: Ge; face: (110); cover of the other sites: H; at two bonded surface atoms (bare Ge and bare Ge))", "what_changes": "the reaction", "here": "AsH₃(g) → AsH₂* + H*"}, {"series": "dissociative adsorption, as the face changes (reaction: AsH₃(g) → AsH₂* + H*; crystal: Ge; cover of the other sites: H)", "what_changes": "the face", "here": "(110), at two bonded surface atoms (bare Ge and bare Ge)"}], "method": {"structures": "The slab has 5 atomic layers, and was built at the bulk's r²SCAN+rVV10 lattice constants. Its lowest layer is held, as is the underside's ending of H. The top's reconstruction and cover were chosen, and weren't tested against others. A learned potential (or in a few steps a rule) proposed the step's product, and r²SCAN+rVV10 in our DFT code relaxed it and the surface before the step. Lower forms may exist. The periodic cell is 12.00 by 11.31 Å at 90°, with about 10 Å of vacuum along z. For this record each method relaxed all but the 24 held atoms again, in that same cell, by our quasi-Newton optimiser on VASP's forces, to 0.015 eV/Å unless a doubt says otherwise.", "dft": "Plane-wave PAW DFT in VASP 6.6.1, with a cutoff of 520 eV, a 2×2 mesh of k-points shifted from Γ by 0.5 and 0.5 of a step, Gaussian smearing of 0.02 eV, a dipole correction, and no spin unless a note says so. The slab's Ge has no semicore shells, but for some or all of the atoms that move. A value is r²SCAN+rVV10's unless it names another method.", "vibrations": "Each method's force constants are from central differences of its forces, at ±0.03 Å, or ±0.015 Å for an H on C, N, O, F or another H. Only the atoms whose positions are listed move: the added and the reacting groups, some other groups whose bond to H the step stretches, shortens or turns, and some of the atoms that hold them. The others are held in place, and atoms that a translation of the slab relates share their constants.", "bands": "A band gathers nearby modes with one assignment, and gives their summed intensity and their mean wavenumber, weighted by the intensities of r²SCAN+rVV10's modes. Another method's modes, and those with every moving H replaced by D, are matched by overlap, and left out where that is poor. Modes under 300 cm⁻¹ aren't given, nor the slab's own, nor most that are dark because like groups move out of phase. A band's coupling is the kinetic energy that the held neighbours would have as free masses, as a share of its own. It's stated from 4%, where the band is less sure, and the band is left out from 8%, or from 30% for a ligand's own motion. Some that are given still lie among the slab's own phonons, and would mix with them.", "assignments": "Our code makes the assignments, by each bond's share of the potential energy and the bends' kinetic energies. Shares are rough for bends, and for bonds in a ring or a bridge, so a name with a share under half is unsure too. “On” lists a group's bonded neighbours, and a dash says nothing of a bond's order. A force constant is the Cartesian one between the bond's two atoms, along the bond, and not a valence one.", "intensities": "An intensity is the usual double-harmonic one, per mole of cells, for only the named directions of the field. The normal one is from the slope of the whole cell's dipole, so it includes the slab's screening, and is that for a field in the vacuum. That slope is found from the forces in fields of ±0.1 V/Å. No in-plane one is given for a structure with spin, a gap under 0.5 eV or Born charges that failed our checks, where a band that looks weak may be strong for a field along the surface.", "anharmonicity": "“With anharmonicity” is an estimate for stretches of H, which takes each bond as a Morse oscillator whose exponent is from DFT's forces at ±0.06 Å, with one exponent for all of a carbon's H. It's rough for hydrogen-bonded groups."}, "known_errors": ["Against 31 measured bands of groups on semiconductors, r²SCAN+rVV10's wavenumbers (with anharmonicity for stretches of H, and otherwise harmonic) are a median 0.6% off, or 12 cm⁻¹, with 12 too high. 30 are within 6%, and the worst is 7% off. Of 23 differences of 20 cm⁻¹ or more between like bands, 23 have the right sign, and their median error is 30%. That passed our marks, which were a median of 2.5%, nine in ten within 6%, four signs in five, and differences to 50%.", "Intensities weren't checked on surfaces. In 21 measured bands of 8 small gases, r²SCAN+rVV10's are a median 18% off, and lie between 0.7 and 1.6 times the measured ones, which are themselves unsure by 10 to 20%.", "On 10 structures, letting one more shell of atoms move moved the bands above 1200 cm⁻¹ by a median of under 0.1% (at most 0.9%), and moved or split the lower ones by a median 0.7% (at most 7.4%). The former's intensities of over 10 km/mol changed by a median of under 1% (at most 87%).", "On 10 structures, a cutoff of 800 eV with finer grids (or on a metal a finer k-mesh and semicore shells) moved the bands above 1200 cm⁻¹ by a median 0.4% (at most 0.9%), and moved or split the lower ones by a median 0.2% (at most 2.1%). The former's intensities of over 10 km/mol changed by a median 3% (at most 25%).", "Wavenumbers are unscaled, and are for this one structure at rest, with its periodic images moving in phase. Overtones, Fermi resonances, line widths, temperature, other conformers and sites, and coupling to groups that are held are all left out."], "before_the_step": {"moving_atoms": "GeH", "modes_given": "3 of 6", "bands": [{"assignment": "Ge–H stretch of GeH on three Ge", "at": "Ge5", "modes": 1, "harmonic_per_cm": {"r²SCAN+rVV10": 2020, "rev-vdW-DF2": 1924, "PBEsol": 1958}, "with_anharmonicity_per_cm": 1939, "harmonic_with_D_per_cm": 1438, "bond_Å": {"r²SCAN+rVV10": 1.55, "rev-vdW-DF2": 1.566, "PBEsol": 1.558}, "force_constant_eV_per_Å2": 14.3}, {"assignment": "bend of GeH on three Ge", "at": "Ge5", "modes": 2, "harmonic_per_cm": {"r²SCAN+rVV10": 579, "rev-vdW-DF2": 547, "PBEsol": 546}, "range_per_cm": [566, 580], "harmonic_with_D_per_cm": 413, "normal_intensity_km_per_mol": {"r²SCAN+rVV10": 1.5, "rev-vdW-DF2": 1.6, "PBEsol": 1.2}}], "agreement": "rev-vdW-DF2's wavenumbers lie a mean 5.1% below r²SCAN+rVV10's. PBEsol's wavenumbers lie a mean 4.4% below r²SCAN+rVV10's.", "positions_Å": "Ge5 5.95 4.33 13.97; H76 6.07 3.37 15.19"}, "after_the_step": {"moving_atoms": "Ge₃AsH₄", "modes_given": "11 of 24", "bands": [{"assignment": "As–H stretch of AsH₂ on Ge", "at": "As83", "modes": 2, "harmonic_per_cm": {"r²SCAN+rVV10": 2190, "rev-vdW-DF2": 2106, "PBEsol": 2104}, "range_per_cm": [2158, 2193], "with_anharmonicity_per_cm": 2113, "harmonic_with_D_per_cm": 1559, "normal_intensity_km_per_mol": {"r²SCAN+rVV10": 2.4, "rev-vdW-DF2": 1.9, "PBEsol": 1.5}, "bond_Å": {"r²SCAN+rVV10": 1.52, "rev-vdW-DF2": 1.534, "PBEsol": 1.533}, "force_constant_eV_per_Å2": 16.8}, {"assignment": "Ge–H stretch of GeH on three Ge", "at": "Ge4 Ge5", "modes": 2, "harmonic_per_cm": {"r²SCAN+rVV10": 2044, "rev-vdW-DF2": 1951, "PBEsol": 1981}, "range_per_cm": [2040, 2045], "with_anharmonicity_per_cm": 1963, "harmonic_with_D_per_cm": 1455, "bond_Å": {"r²SCAN+rVV10": 1.545, "rev-vdW-DF2": 1.56, "PBEsol": 1.553}, "force_constant_eV_per_Å2": 14.7}, {"assignment": "scissor of AsH₂ on Ge", "at": "As83", "modes": 1, "harmonic_per_cm": {"r²SCAN+rVV10": 975, "rev-vdW-DF2": 941, "PBEsol": 916}, "harmonic_with_D_per_cm": 694, "normal_intensity_km_per_mol": {"r²SCAN+rVV10": 0.0, "rev-vdW-DF2": 0.0, "PBEsol": 0.1}}, {"assignment": "rock of AsH₂ on Ge", "at": "As83", "share_percent": 79, "mixed_with": "wag of AsH₂ on Ge (19%)", "modes": 1, "harmonic_per_cm": {"r²SCAN+rVV10": 610, "rev-vdW-DF2": 580, "PBEsol": 581}, "harmonic_with_D_per_cm": 437, "normal_intensity_km_per_mol": {"r²SCAN+rVV10": 0.0, "rev-vdW-DF2": 0.1, "PBEsol": 0.0}}], "agreement": "rev-vdW-DF2's wavenumbers lie a mean 4.4% below r²SCAN+rVV10's, and it agrees on the order of 2 of 2 pairs of bands 20 to 200 cm⁻¹ apart. PBEsol's wavenumbers lie a mean 4.5% below r²SCAN+rVV10's, and it agrees on the order of 2 of 2 pairs of bands 20 to 200 cm⁻¹ apart.", "positions_Å": "Ge4 2.00 4.23 13.95; Ge5 6.00 4.24 13.95; Ge8 4.00 5.62 14.01; H76 6.01 3.34 15.21; As83 3.99 6.64 16.24; H84 1.99 3.34 15.21; H85 4.16 8.06 15.75; H86 2.47 6.78 16.23"}, "difference_spectrum": {"about": "r²SCAN+rVV10's harmonic spectrum of the moving groups alone, after the step less before, for a field along the normal, with Gaussian lines 20 cm⁻¹ wide at half height. These are its largest peaks above 1040 cm⁻¹ that come from the bands given, each as the km/mol of one line of the same height. A band that only shifts makes a loss beside a gain, though one of the two can be too low or too weak to be listed. Gases aren't included. Nor are any groups that were held, whose intensities can change by as much or more, as an adsorbate screens or turns them.", "peaks": [{"per_cm": 2193, "gain": 2.3, "mostly": "As–H stretch of AsH₂ on Ge"}, {"per_cm": 2044, "mostly": "Ge–H stretch of GeH on three Ge"}, {"per_cm": 2019, "mostly": "Ge–H stretch of GeH on three Ge"}], "held_groups": "By PBEsol's forces in fields of ±0.1 V/Å, and with each bond as a local mode, the held bonds' stretches' summed normal intensity goes from 133 to 112 km/mol for 9 Ge–H."}, "run_times": ["r²SCAN+rVV10 relaxation in VASP, after a rough warm-up in PBEsol, 2 runs (82 to 86 atoms): 1,040 to 1,652 s each on 32 vCPUs (AMD EPYC, Intel Xeon).", "r²SCAN+rVV10 force constants and dipole derivatives by finite differences in VASP, after a rough warm-up in PBEsol, 3 runs (82 to 86 atoms): 3,206 to 7,813 s each on 32 vCPUs (AMD EPYC).", "r²SCAN+rVV10 forces in two fields along the normal in VASP, after a rough warm-up in PBEsol, 2 runs (82 to 86 atoms): 609 to 711 s each on 32 vCPUs (AMD EPYC, Intel Xeon).", "rev-vdW-DF2 relaxation in VASP, after a rough warm-up in PBEsol, 2 runs (82 to 86 atoms): 1,149 to 1,627 s each on 16 vCPUs (AMD EPYC).", "rev-vdW-DF2 force constants and dipole derivatives by finite differences in VASP, after a rough warm-up in PBEsol, 2 runs (82 to 86 atoms): 1,995 to 14,980 s each on 16 vCPUs (AMD EPYC).", "rev-vdW-DF2 forces in two fields along the normal in VASP, after a rough warm-up in PBEsol, 2 runs (82 to 86 atoms): 605 to 653 s each on 16 vCPUs (AMD EPYC).", "PBEsol relaxation in VASP, after a rough warm-up in PBEsol, 2 runs (82 to 86 atoms): 430 to 570 s each on 16 vCPUs (AMD EPYC).", "PBEsol force constants and dipole derivatives by finite differences in VASP, after a rough warm-up in PBEsol, 2 runs (82 to 86 atoms): 2,015 to 9,009 s each on 16 vCPUs (AMD EPYC).", "PBEsol Born charges by perturbation theory in VASP, after a rough warm-up in PBEsol, 2 runs (82 to 86 atoms): 1,697 to 8,399 s each on 16 vCPUs (AMD EPYC, Intel Xeon).", "PBEsol forces in two fields along the normal in VASP, after a rough warm-up in PBEsol, 2 runs (82 to 86 atoms): 370 to 450 s each on 16 vCPUs (AMD EPYC)."]}